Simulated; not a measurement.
{"formula": "ZrNBr", "space_group": "R-3m", "property": "point defect", "of": {"defect": "V on Zr's site"}, "method": {"name": "r²SCAN+rVV10 supercell at one k-point, searched from several starting structures in PBEsol, relaxed in VASP, given its energies by single points in our DFT code, corrected for its size, and set against HSE06's band edges", "program": "VASP 6.6.1 for the supercells' structures, with our DFT code for their energies, our DFT code for the band edges and the permittivity, and pydefect 0.10.1 for the correction", "known_error": "Twenty-nine levels of Ti to Cu, nearly all in tetrahedral semiconductors, were 0.2 eV from measured ones on average, but both in gaps of over 3.5 eV were 0.8 too high; formation energies were 0.5 eV off for Schottky and Frenkel pairs, nearly all in halides, and a like calculation of neutral oxygen vacancies was 0.8 eV off. All those tests but the oxygen vacancies' had VASP's energies for the supercells, and not our DFT code's. The cells weren't relaxed again in our DFT code, which would usually change the energies only slightly. A capture's relaxation and emission peak are more sensitive to that."}, "notes": ["Charges from +1 to −1 were calculated, in a supercell of 48 atoms whose images lie 9.6 Å apart. There, at one mean-value k-point, away from Γ, VASP relaxed 15 defect structures with PBEsol, and then, with r²SCAN+rVV10, the best at each charge that the defect held. A relaxation stops, often at its first step in the second functional, once it is predicted to gain under 4 meV more in the first or 8 meV in the second, and that gain is counted. One that runs out of steps may have up to 50 meV left. The size correction (after Kumagai and Oba) uses a static permittivity of 5.9 to 14.4 by axis.", "Where V has a partly filled d or f shell, its levels are less sure, since r²SCAN misplaces such a shell.", "The remaining notes are on the crystal's structure and ground state.", "The gap in r²SCAN+rVV10 is typically 20 to 30% too narrow, by our tests."], "caution": "Some of these results are doubtful; see the notes after them.", "values": {"host_band_gap_eV": 2.37, "stable_charges": [1, 0, -1], "transition_levels": [{"charges": "+1/0", "above_valence_band_eV": 1.61, "below_conduction_band_eV": 0.76}, {"charges": "0/-1", "above_valence_band_eV": 1.64, "below_conduction_band_eV": 0.72}], "formation_energy_with_fermi_level_at_valence_band_top_eV": {"+1": -0.08, "0": 1.53, "-1": 3.17}, "formation_energy_with_fermi_level_in_mid_gap_eV": 1.1, "growth_for_these_energies": {"favours_the_defect": "most", "chemical_potentials_from_elements_at_0_K_eV": {"V": -1.71, "Zr": -3.59}, "in_equilibrium_with": ["Br₂ gas at 1000 K and 1 bar", "solid VN from the Materials Project"]}, "unpaired_electrons": {"+1": 0, "0": 1, "-1": 2}, "capture_of_a_carrier": {"charge_before": 0, "captures": "hole", "zero_phonon_line_eV": 1.61, "relaxation_energy_eV": 0.6, "mean_phonon_energy_meV": 58, "huang_rhys_factor": 10.5, "classical_barrier_to_nonradiative_capture_eV": 0.42, "emission_peak_if_radiative_eV": 1.0, "emission_width_at_300_K_eV": 0.49}}, "structure": {"cell": {"a": 3.641, "c": 29.342}, "sites": [["Zr", "6c", 0, 0, 0.1224], ["N", "6c", 0, 0, 0.1961], ["Br", "6c", 0, 0, 0.3884]], "relaxed_in": "r²SCAN+rVV10", "starting_structure": "a calculated one from the Materials Project"}, "ground_state": {"method": "r²SCAN+rVV10", "program": "our DFT code", "energy_above_hull_meV_per_atom": 0, "magnetic_order": "none"}, "notes_on_the_results": {"notes": ["Aligned by the mean electrostatic potential, HSE06's valence-band top lies 0.40 eV below r²SCAN+rVV10's, and its conduction-band bottom 0.24 eV above r²SCAN+rVV10's, whose gap is 1.73 eV with the supercell's settings. Unless it is said below, a deep level stays put while those edges move, so its depth changes by that edge's shift.", "The formation energies and levels are from single points in our DFT code with r²SCAN+rVV10, at the same k-point, on the structures that VASP relaxed: the perfect cell's and the defect's at charges of +1, 0 and −1, and also as the trapped electron distorts it. The elements' energies are our DFT code's too, as the chemical potentials are. The structures, the spins, the orbitals that decide which states count and the relaxation that follows a capture are VASP's. So are r²SCAN's own gap and band edges above.", "At a charge of +1, it has 4 N at 1.82 to 1.87 Å, where Zr had 4 N at 2.15 Å and 3 Br at 2.89 Å (of which 3 Br are now 3.30 to 3.32 Å away), and lies 0.5 Å off the site. At a charge of 0, with one unpaired electron and 87% of the atoms' spin on one V, it has 4 N at 1.91 to 2.03 Å, where Zr had 4 N at 2.15 Å and 3 Br at 2.89 Å (of which 3 Br are now 3.11 to 3.13 Å away), and lies 0.3 Å off the site. At a charge of −1, with two unpaired electrons and 89% of the atoms' spin on one V, it has 4 N at 2.09 Å and 3 Br at 2.92 Å, where Zr had 4 N at 2.15 Å and 3 Br at 2.89 Å.", "At a charge of 0 the defect can capture a hole from the valence-band top, which frees 1.61 eV. The atoms then move, by 2.3 amu^½ Å in mass-weighted distance, and give 0.60 eV to phonons, so the emission peaks at 1.00 eV. Of that relaxation, 0.21 eV is the correction for the cell's size, mostly for the ions' polarisation beyond it. The motion and its forces are only those within the cell. By the forces that set off that motion, the phonons' mean energy is 58 meV, and so the Huang–Rhys factor is 10. That makes the band 0.44 eV wide at half its height in the cold, and 0.49 eV at 300 K. The two states' parabolas cross 0.42 eV up, which is the classical barrier to capture without light. Any error in HSE06's gap passes into these energies. Stiff modes rule the phonons' mean energy, so the Huang–Rhys factor is a lower bound. This isn't the light of a transition within V's own d or f shells, which wasn't calculated. In our tests in GaN, this method's emission peaks were 0.15 to 0.9 eV too low.", "Br₂ and N₂ are taken as no richer than at 1000 K and 1 bar, and all else is at 0 K. With the Fermi level less than 0.08 eV above the valence-band top its energy is below zero, so it would form until it had pushed the Fermi level back.", "The charge 0 is stable by only 0.02 eV, which is within this method's error, so it may not be stable at all. Only the nearest neighbours are listed, so longer bonds may be left out."]}, "run_times": {"this_property": ["Our DFT code, r²SCAN single point, 2 runs (6 atoms): 6 s (100 k-points) and 9 s (432 k-points) on 4 vCPUs (AMD EPYC).", "Our DFT code, r²SCAN single point with band energies, 2 runs (6 atoms, 100 k-points): 7 s (bands at 33 k-points) and 8 s (bands at 81 k-points) on 4 vCPUs (AMD EPYC).", "Our DFT code, HSE06 single point with band energies (6 atoms, 100 k-points, bands at 1 k-point): 21 s on 16 vCPUs (AMD EPYC).", "Our DFT code, r²SCAN single point with band energies (6 atoms, 169 k-points, bands at 4 k-points): 6 s on 4 vCPUs (AMD EPYC).", "Our DFT code, r²SCAN DFPT Γ-point phonons, permittivity and Born charges with their ground state (6 atoms, 169 k-points, further k-points of its own for the field's response): 14 s on 16 vCPUs (AMD EPYC).", "pydefect, finite-size charge corrections, 20 runs: 2 to 3 s each on 4 vCPUs, summing to 45 s.", "Our DFT code, r²SCAN+rVV10 single point, 5 runs (48 atoms, 1 k-point): from 13 s to 46 s (spin-polarised) on 4 vCPUs (Intel Xeon), summing to 2.2 min.", "Our DFT code, r²SCAN+rVV10 single point with band energies, 2 runs (6 atoms, 169 k-points): 4 s (bands at 4 k-points) and 8 s (bands at 18 k-points) on 4 vCPUs (Intel Xeon).", "Its runs, timed or not, include those on the perfect crystal, and any on an element, but not those behind its hull of competing phases."]}}